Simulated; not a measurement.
{"formula": "Y2Fe3", "space_group": "Cmce", "property": "magnetic moments under pressure", "method": {"name": "r²SCAN, from cells of slightly less and more volume with the shape and atoms relaxed, at 0 K", "program": "dft", "known_error": "In our tests of r²SCAN on three strongly magnetic metals, the net moment's fall with pressure was within 12% of the measured one in two of them, but three times too small in YFe₂, and in 29 crystals whose d ln m/d ln V was 1 or more, another meta-GGA found no magnetic order in half, and typically differed by a factor of two in the rest."}, "notes": ["The remaining notes are on the crystal's structure and ground state.", "r²SCAN puts the magnetic metals Cr, Fe and Co too low in energy beside many of their compounds, so one that has been made can seem unstable, most of all where that element is among its competing phases.", "r²SCAN can give a metal moments that are too large, or that the real one lacks, and can choose the wrong order."], "values": {"log_moment_slope_with_log_volume": 0.92, "hydrostatic_bulk_modulus_GPa": 73.8}, "structure": {"cell": {"a": 4.958, "b": 9.961, "c": 7.711}, "sites": [["Y", "8f", 0, 0.1549, 0.4044], ["Fe", "4a", 0, 0, 0], ["Fe", "8e", 0.25, 0.4137, 0.25]], "relaxed_in": "r²SCAN", "starting_structure": "a calculated one from the Open Quantum Materials Database"}, "ground_state": {"method": "r²SCAN", "program": "dft", "energy_above_hull_meV_per_atom": 110, "magnetic_order": "antiferromagnetic"}, "notes_on_the_results": {"notes": ["With 2% less and more volume (steps of 0.02 in ln V), and the shape and atoms relaxed, in the same magnetic order, the pressure changes by +1.54 and −1.41 GPa, which is a bulk modulus of 73.8 GPa. Each 1% of volume changes a by 0.25%, b by 0.40% and c by 0.35%.", "The integral of the spin density's size, which is 1.89 μB per atom, changes by −1.86% when squeezed and by +1.81% when stretched, so d ln m/d ln V is 0.92."]}, "run_times": {"this_property": ["r²SCAN relaxation in a fixed cell, 8 runs (20 atoms, 240 k-points, spin-polarised): from 24 s (1 step) to 58 s (2 steps) on 16 vCPUs, summing to 5.2 min."]}}